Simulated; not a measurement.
{"formula": "LaRh3", "space_group": "R-3m", "property": "electron–phonon coupling and superconductivity", "method": {"name": "Harmonic phonons and their coupling to the electrons by linear response in r²SCAN, without spin–orbit coupling, and then the isotropic Eliashberg equations, with an assumed μ* of 0.13, the conventional value (arXiv:cond-mat/9604124), which we take at the phonons' root mean square energy", "program": "dft", "known_error": "In our tests on 39 superconductors it gave 0.3 to 5.5 times the measured transition temperature, and typically 1.3 times, on 20 its λ was typically 1.5 times the value inferred from experiment, and a few metals that hardly superconduct, or don't, got transitions of up to 12 K."}, "notes": ["The mesh of phonons stands for a supercell 15 Å wide. The electrons' smearing of 0.4 eV, with which the phonons were calculated, can hide a weak charge-density wave. For the sums over the Fermi surface, the phonons and their coupling were interpolated onto a much denser mesh.", "Our own script gets the gap at 0 K, which is Δ and not 2Δ, from the isotropic transition by Mitrović's fit, the coherence length from that gap, and the penetration depth from λ and the plasma energy, as means over directions for a crystal without defects."], "values": {"electron_phonon_coupling_lambda": 1.12, "lambda_by_the_element_that_moves": {"La": 0.24, "Rh": 0.88}, "three_lowest_branches_share_of_lambda_percent": 50, "most_strongly_coupled_share_of_the_zone_that_gives_half_of_lambda_percent": 38, "superconducting_temperature_K": 5.8, "superconducting_temperature_at_other_mu_star_K": {"0.10": 7.0, "0.16": 4.8}, "superconducting_temperature_anisotropic_K": 6.2, "superconducting_temperature_by_mcmillans_formula_K": 6.0, "superconducting_temperature_by_allen_and_dynes_formula_K": 6.5, "superconducting_gap_meV": 0.99, "gap_spread_percent": 61, "london_penetration_depth_nm": 77, "coherence_length_nm": 31, "sommerfeld_coefficient_with_phonon_enhancement_mJ_per_K2_per_mol_of_formula_units": 20, "states_of_both_spins_at_fermi_level_per_eV_per_atom": 0.99, "plasma_energy_eV": 3.7, "root_mean_square_fermi_speed_1e6_m_per_s": 0.31, "coupling_weighted_logarithmic_mean_phonon_energy_meV": 7.2, "coupling_weighted_root_mean_square_phonon_energy_meV": 12, "lambda_times_mean_square_phonon_energy_meV2": 160, "phonon_energy_below_which_half_of_lambda_lies_meV": 6.7, "highest_phonon_energy_meV": 32}, "measured": ["Measured on LaRh3 (phase not stated): superconducting temperature 2.6 K.", "Measured on LaRh3 (CeNi3 type, P63/mmc): superconducting temperature 2.6 K."], "structure": {"cell": {"a": 5.318, "c": 26.576}, "sites": [["La", "3a", 0, 0, 0], ["La", "6c", 0, 0, 0.1382], ["Rh", "3b", 0, 0, 0.5], ["Rh", "6c", 0, 0, 0.3324], ["Rh", "18h", 0.1674, 0.8326, 0.2525]], "relaxed_in": "r²SCAN", "starting_structure": "a measured one from the Crystallography Open Database"}, "ground_state": {"method": "r²SCAN", "program": "dft", "energy_above_hull_meV_per_atom": 0, "magnetic_order": "none"}, "notes_on_the_results": {"notes": ["The anisotropic transition temperature is from equations that let the gap vary over the Fermi surface, and follow the density of states away from the Fermi level. At a quarter of that temperature, the middle 90% of the states at the Fermi level have gaps of 0.80 to 1.42 meV, a spread of 61% of their mean.", "With an eighth of the points on the mesh for the Fermi surface, λ comes out within 1%, and the transition 0.1 K lower. The full mesh's density of states is within 3% of the converged one. The phonons' own mesh wasn't refined. At q = (0, 0, 1.5) and q = (0.5, 0, 0.5) in the reciprocal axes of the cell that is given, where a distortion would double the primitive cell, the phonons are merely interpolated, so an instability there could be missed."]}, "run_times": {"this_property": ["r²SCAN single point, 2 runs (12 atoms): 7 s (49 k-points) and 24 s (500 k-points) on 4 vCPUs (Intel Xeon).", "r²SCAN relaxation (12 atoms, 196 k-points, 3 steps): 10 s on 16 vCPUs (Intel Xeon).", "r²SCAN DFPT electron–phonon coupling with its ground state, Boltzmann resistivity and Eliashberg equations (12 atoms, 128 k-points, 16-point q-mesh, 3,456-point fine k- and q-mesh): 40 min on 60 vCPUs (Intel Xeon).", "Together these used 40 vCPU-hours."]}}